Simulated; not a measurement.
{"molecule": "Al(iPr)3", "what": "The cross section and rate for the ionisation of triisopropylaluminium by electrons, with its polarisability, in the gas", "formula": "C9H21Al", "ligands": {"iPr": "isopropyl"}, "about": "Each species is calculated as one molecule in vacuum, in its lowest form found. Molecules are chosen to fill series, and some have never been made.", "series": ["The ions of M(iPr)3, in the gas", "The ions of AlX3, in the gas", "The ions of AlH₃₋ₙ(iPr)ₙ, in the gas", "The ions of AlMe₃₋ₙ(iPr)ₙ, in the gas", "The ions of Al(iPr)ₙ, in the gas", "The ions of Al(iPr)₃₋ₙClₙ, in the gas"], "method": {"structure": "The lowest form found of the neutral, a singlet, from starts that the learned potential OrbMol-v2 proposed. It was relaxed in ωB97X-D3(BJ), in PySCF.", "cross_section": "The binary-encounter-Bethe (BEB) model of Kim and Rudd (Phys. Rev. A 50, 3954), a formula with no fitted constant, on the binding and kinetic energies of Hartree–Fock orbitals from PySCF 2.15.1. Those are in def2-TZVP. The level with the largest share (98%) of the orbital that ωB97X-D3(BJ)'s ion lacks is moved to ωB97M-V's vertical ionisation energy, as is any that lies above that, and the others keep Hartree–Fock's energies, which are often too deep. The rates depend strongly on those levels, so they're rougher than the peak. It's the total over all the ions that a collision gives, but leaves out excitation followed by autoionisation. Orbitals of like energies are listed together. Atoms beyond Ne have that basis uncontracted, and SBKJC core potentials, after Huo and Kim (Chem. Phys. Lett. 319, 576). Ionisation from those cores is left out.", "on_G₀W₀'s_levels": "The same sum, on ωB97X-D3(BJ)'s orbitals in that basis, with their binding energies from PySCF's G₀W₀ (density-fitted, by analytic continuation), and with no level moved. Each estimates a band of the photoelectron spectrum, without spin–orbit coupling, though beyond about 20 eV a real band often breaks up into satellites. Levels that DFT puts deeper than 40 eV only keep DFT's energies, and are marked so. A level's make-up is Löwdin's, in the free atoms' orbitals.", "dipole_and_polarisability": "ωB97M-V without its VV10 term, in PySCF, with all electrons in x2c-TZVPPall and diffuse functions. The polarisability is the electronic part alone, from the dipole in small static fields."}, "checks_against_measurements": ["On 13 measured peak cross sections of main-group molecules (etchants, CO2 and halides of Si, Ga, Ge and Sn), BEB on Hartree–Fock's levels is off by a mean of 1.54 Å² (20.6%), and it misses the limits that were set beforehand (20% in values, 50% in their differences, and 85% of those with the right sign). Its mean signed error is -9.8%, and its largest is 3.71 Å². Its differences between related molecules are 38% off, and 10 of the 11 that are clearly not zero have the right sign. On those 13, BEB on G₀W₀'s levels is off by 22.7%, and misses the limits too. On 7 more (alcohols, oxides of nitrogen and C2H2), which are too few to judge, the two are off by 12.5% and 20.6%, or 16.1% and 19.5% with a rough value for SiMe4.", "The rates, and the cross sections away from the peak, aren't checked.", "On 240 measured photoelectron bands up to 20 eV, of 50 small closed-shell molecules with no metal (matched in order), G₀W₀ is off by a mean of 0.24 eV (1.6%) and at most 1.0 eV, which passes the limit of 3% that was set beforehand. On 58 measured first bands of closed shells, many with heavy atoms, G₀W₀ is off by a mean of 0.15 eV (1.3%) and at most 0.5 eV, which passes the limit of 3% that was set beforehand. Radicals' aren't checked.", "On 16 measured polarisabilities (of hydrides, halides, three metallocenes and OsO4), ωB97M-V is off by a mean of 0.31 Å³ (3.6%), which passes the limit of 6% that was set beforehand, as do its trends. It had no case like this one, so this counts as unchecked."], "vertical_ionisation_energy_eV": {"ωB97M-V": 8.47, "PBE0-D3(BJ)": 8.12, "r²SCAN-D4": 7.9, "B2GP-PLYP-D3(BJ)": 8.39, "CCSD(T)": 8.56}, "Hartree–Fock_orbitals_[binding_eV,kinetic_eV,electrons]": [[9.5, 30.7, 4, "moved to the ionisation energy"], [12.0, 24.8, 2], [12.7, 31.4, 10], [12.9, 33.0, 2], [14.3, 26.9, 6], [14.9, 27.4, 6], [15.7, 24.6, 4], [16.3, 24.2, 4], [16.7, 22.3, 4], [21.1, 32.7, 6], [25.0, 34.6, 6], [28.2, 33.9, 6], [305.0, 435.9, 18]], "BEB_cross_section_Å²": {"10 eV": 0.629, "12 eV": 1.43, "15 eV": 3.88, "20 eV": 10.2, "30 eV": 19.4, "50 eV": 26.8, "70 eV": 28.1, "100 eV": 27.1, "200 eV": 21.2, "500 eV": 12.2, "1000 eV": 7.36}, "its_peak": {"eV": 72, "Å²": 28.1}, "BEB_rate_coefficient_for_Maxwellian_electrons_m³_per_s": {"kT = 2 eV": {"value": 8.7e-16, "with_the_methods'_highest_and_lowest_ionisation_energies": [8.3e-16, 1.2e-15]}, "kT = 3 eV": {"value": 6.1e-15, "with_the_methods'_highest_and_lowest_ionisation_energies": [6e-15, 7.4e-15]}, "kT = 5 eV": {"value": 3.8e-14, "with_the_methods'_highest_and_lowest_ionisation_energies": [3.7e-14, 4.2e-14]}, "kT = 10 eV": {"value": 2e-13, "with_the_methods'_highest_and_lowest_ionisation_energies": [1.9e-13, 2e-13]}}, "on_G₀W₀'s_levels": {"G₀W₀_levels_[binding_eV,kinetic_eV,electrons,make-up]": [[8.8, 31.4, 4, "67% C 2p"], [11.3, 25.1, 2, "53% C 2p, 29% H 1s"], [11.9, 32.2, 12, "67% C 2p, 30% H 1s"], [13.5, 27.5, 6, "60% C 2p, 38% H 1s"], [13.9, 28.1, 6, "69% C 2p, 28% H 1s"], [14.7, 25.1, 4, "66% C 2p, 29% H 1s"], [15.3, 24.5, 6, "68% C 2p, 27% H 1s"], [15.5, 21.3, 2, "70% C 2p, 21% H 1s"], [18.8, 33.4, 6, "33% C 2s, 31% H 1s"], [22.1, 35.5, 6, "49% C 2s, 35% H 1s"], [24.4, 34.6, 6, "62% C 2s, 24% H 1s"], [279.1, 435.5, 18, "99% C 1s", "DFT's"]], "BEB_cross_section_Å²": {"10 eV": 0.426, "12 eV": 1.27, "15 eV": 4.65, "20 eV": 12.0, "30 eV": 22.2, "50 eV": 29.8, "70 eV": 31.0, "100 eV": 29.7, "200 eV": 23.0, "500 eV": 13.2, "1000 eV": 7.94}, "its_peak": {"eV": 69, "Å²": 31.0}, "BEB_rate_coefficient_for_Maxwellian_electrons_m³_per_s": {"kT = 2 eV": 8.6e-16, "kT = 3 eV": 6.7e-15, "kT = 5 eV": 4.3e-14, "kT = 10 eV": 2.2e-13}, "agreement": "Its first level, at 8.82 eV, is 4% above ωB97M-V's vertical ionisation energy. Its peak is 10% above that on Hartree–Fock's levels, and its rate at kT = 3 eV is 9% above theirs."}, "in_ωB97M-V": {"dipole_moment_D": 0.16, "mean_polarisability_Å³": 20.7}, "atoms_in_ωB97X-D3(BJ)_Å": "Al 0.000 0.000 0.000; C -1.026 -0.606 2.607; C -1.253 -1.005 1.136; C -1.134 -2.524 0.953; H -1.724 -1.130 3.285; H -0.007 -0.862 2.947; H -1.164 0.476 2.772; H -2.281 -0.698 0.865; H -0.116 -2.880 1.189; H -1.829 -3.075 1.613; H -1.348 -2.836 -0.083; C 2.353 -0.142 -1.774; C 1.641 -0.877 -0.632; C 2.554 -0.996 0.606; H 1.746 -0.120 -2.694; H 3.319 -0.615 -2.030; H 2.570 0.907 -1.507; H 1.399 -1.903 -0.965; H 3.511 -1.495 0.366; H 2.083 -1.574 1.419; H 2.815 -0.003 1.018; C -0.975 1.880 -1.851; C -0.353 1.883 -0.440; C -1.268 2.601 0.561; H -1.203 2.903 -2.202; H -1.929 1.322 -1.875; H -0.308 1.422 -2.601; H 0.606 2.429 -0.500; H -2.219 2.060 0.700; H -1.525 3.622 0.223; H -0.801 2.694 1.556", "run_times": ["ωB97X-D3(BJ) relaxations of a neutral species, with its vibrations, and its single points in four functionals and with spin–orbit coupling, and its ions at that structure, its Hartree–Fock orbitals and its dipole in small fields, in PySCF (31 atoms): 1,081 s on 16 vCPUs (AMD EPYC).", "ωB97X-D3(BJ) single points of a neutral and its cation, with the neutral's Hartree–Fock orbitals and G0W0 levels, in PySCF (31 atoms): 430 s on 16 vCPUs (Intel Xeon)."]}